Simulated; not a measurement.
{"formula": "Ba2ScO3F", "space_group": "I4mm", "property": "point defect", "of": {"defect": "Sc vacancy"}, "method": {"name": "HSE06 supercell at one k-point, with the atoms held where r²SCAN left them after a search in PBEsol, and corrected for its size", "program": "VASP 6.6.1, with our DFT code for the band gap and the permittivities, and pydefect 0.10.1 for the correction", "known_error": "This sort of defect wasn't checked systematically, but donors' levels deeper than 0.1 eV were 0.3 eV from measured ones on average, and anion vacancies' 0.5 eV; it binds localised holes less deeply than our study in r²SCAN, by up to 2 eV in the widest gaps."}, "notes": ["Charges from +3 to −3 were calculated, in a supercell of 63 atoms whose images lie 11.1 Å apart. There, at one mean-value k-point, away from Γ, VASP relaxed 56 defect structures with PBEsol, and then, with r²SCAN, the best at each charge that the defect held. A relaxation stops, often at its first step in the second functional, once it is predicted to gain under 4 meV more in the first or 8 meV in the second, and that gain is counted. One that runs out of steps may have up to 50 meV left. The size correction (after Kumagai and Oba) uses a static permittivity of 12 to 21 by axis.", "Only the nearest neighbours are listed, so longer bonds may be left out.", "The remaining notes are on the crystal's structure and ground state.", "The gap in r²SCAN is typically 20 to 30% too narrow, by our tests."], "caution": "Some of these results are doubtful; see the notes after them.", "values": {"host_band_gap_eV": 5.04, "stable_charges": [3, 1, -2, -3], "transition_levels": [{"charges": "+3/+1", "above_valence_band_eV": 0.63, "below_conduction_band_eV": 4.41}, {"charges": "+1/-2", "above_valence_band_eV": 1.4, "below_conduction_band_eV": 3.63}, {"charges": "-2/-3", "above_valence_band_eV": 1.64, "below_conduction_band_eV": 3.4}]}, "structure": {"cell": {"a": 4.148, "c": 13.523}, "sites": [["Ba", "2a", 0, 0, 0], ["Ba", "2a", 0, 0, 0.275], ["Sc", "2a", 0, 0, 0.6258], ["O", "2a", 0, 0, 0.4764], ["O", "4b", 0, 0.5, 0.1447], ["F", "2a", 0, 0, 0.8036]], "relaxed_in": "r²SCAN", "starting_structure": "a calculated one from the Materials Project"}, "ground_state": {"method": "r²SCAN", "program": "our DFT code", "energy_above_hull_meV_per_atom": 0, "magnetic_order": "none"}, "notes_on_the_results": {"notes": ["VASP then ran HSE06 on eight of the defect's structures and on the perfect cell, with the atoms held. Those are the states that were stable in r²SCAN or might become so, and the hybrid hasn't tested any other charge. The valence-band top is the perfect cell's highest level, moved by r²SCAN's step from its k-point to the true top, and the gap of 5.0 eV is HSE06's by our DFT code.", "A hybrid can put a charge's structures and spins in another order than r²SCAN does, and tends to favour bonds between anions. So any other one that r²SCAN had relaxed was to be repeated too, if by r²SCAN's differences of energy it would come within 0.2 eV of being stable in HSE06, or within 0.8 eV where it has more such bonds than r²SCAN's choice. That added two runs, at a charge of +3. For the charge of +3, a state with no unpaired electron lies 0.16 eV below the first one that HSE06 ran, and takes its place. r²SCAN had put it about as low as its own choice.", "As the Fermi level rises through the gap, the defect's charge goes from +3 to +1, then −2, then −3. (+3/+1) lies 0.63 eV above the valence-band top and 4.41 eV below the conduction-band bottom. It takes more than one electron at once (negative U), and there the charge +2 lies 0.19 eV higher. (+1/−2) lies 1.40 eV above the valence-band top and 3.63 eV below the conduction-band bottom. It takes more than one electron at once (negative U), and there the charge 0 lies 0.18 eV higher and −1 lies 0.21 eV higher. (−2/−3) lies 1.64 eV above the valence-band top and 3.40 eV below the conduction-band bottom.", "Counting from the valence-band top, the study from r²SCAN's energies, in the same gap, has (+3/+2) at 0.52 eV; (+2/+1) at 0.74 eV; (+1/−2) unsettled at 1.21 eV; (−2/−3) at 1.92 eV. That study's energy at a charge of −2 isn't plain r²SCAN's, whose self-interaction tends to spread a carrier. The trapped hole's energy is taken from its orbital, as calculated in the same structure without that carrier.", "At a charge of −3, its 5 nearest O (at first 2.02 to 2.09 Å away) move about 0.2 Å outwards, and its nearest F (at first 2.40 Å away) moves about 0.2 Å outwards. At a charge of −2, with one unpaired electron and 85% of the atoms' spin on one O, its 5 nearest O (at first 2.02 to 2.09 Å away) move about 0.15 Å outwards, and its nearest F (at first 2.40 Å away) moves about 0.2 Å outwards. At a charge of +1, one O atom nearby moves 1.8 Å, into the empty site, and then has 2 O at 1.47 Å. At a charge of +3, one O atom nearby moves 1.9 Å, into the empty site, and then has 2 O at 1.38 to 1.64 Å, while one other O atom moves 1.3 Å towards the site, and 4 atoms have between them formed 2 O–O bonds of 1.39 Å.", "At a charge of +2, HSE06 leaves a force of 1.5 eV/Å, net of any in the perfect cell, on an atom of a localised state that misses being stable by 0.19 eV, so that state might gain up to some tenths of an eV by relaxing. With self-interaction taken out, the study in r²SCAN traps a hole 1.92 eV from the valence-band top, at a charge of −2. Methods can differ by half an eV or more on such a carrier, even on one structure.", "At a charge of +1 at least one starting structure didn't settle, or rearranged the whole cell, and is left out. At a charge of −1 or above, the vacancy's holes can bond the anions around it in many ways. So further starting structures brought those anions together, or moved one towards the empty site. The most promising new structures, if any, were also relaxed in r²SCAN, and count where it finds them clearly lower. A still lower one isn't ruled out.", "HSE06 often makes so wide a gap too narrow, by a few tenths of an eV or, in the widest, by over 2 eV, so levels may lie further from one edge or both than is given, and one just inside the true gap may be missed.", "Another form of this crystal is 4 meV per atom lower, so this one may be unstable to a distortion that this supercell can't hold."]}, "run_times": {"this_property": ["Our DFT code, r²SCAN single point (7 atoms, 72 k-points): 5 s on 4 vCPUs (Intel Xeon).", "Our DFT code, HSE06 single point with band energies (7 atoms, 75 k-points, bands at 2 k-points): 17 s on 16 vCPUs (Intel Xeon).", "Our DFT code, r²SCAN single point with band energies (7 atoms, 147 k-points, bands at 4 k-points): 5 s on 4 vCPUs (Intel Xeon).", "Our DFT code, r²SCAN DFPT Γ-point phonons, permittivity and Born charges with their ground state (7 atoms, 72 k-points, further k-points of its own for the field's response): 31 s on 4 vCPUs (AMD EPYC).", "pydefect, finite-size charge corrections, 77 runs: 1 to 6 s each on 4 vCPUs, summing to 3.1 min.", "Its runs, timed or not, include those on the perfect crystal, and the semilocal search for the defect's structures."]}}